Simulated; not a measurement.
{"formula": "BaMnSb2", "space_group": "I4/mmm", "property": "phonon-limited electrical resistivity", "method": {"name": "An attempt at harmonic phonons and their coupling to each spin's electrons by linear response in PBEsol, without spin–orbit coupling", "program": "dft", "known_error": "It leaves out magnons and disorder of the spins, and in our tests it gave 0.24 to 0.79 times the measured resistivities of seven magnets that are ordered at 300 K, and Fe's current a polarisation of 21%, against 77% measured in a film (arXiv:2412.20531)."}, "notes": ["The second relaxation and the linear response have no dispersion forces.", "It's in PBEsol since the DFT code's linear response in r²SCAN doesn't take magnets.", "The remaining notes are on the crystal's structure and ground state.", "A real form can lie above another if it is made at high pressure or temperature. DFT can also misrank two forms, as r²SCAN puts rutile above anatase, and hcp Co above bcc.", "r²SCAN+rVV10 can give a metal moments that are too large, or that the real one lacks, and can choose the wrong order."], "caution": "The crystal's structure or ground state is in some doubt; see the notes after the results.", "values": {"resistivity_300K_microohm_cm": null}, "structure": {"cell": {"a": 4.45, "c": 24.532}, "sites": [["Ba", "4e", 0, 0, 0.1131], ["Mn", "4d", 0, 0.5, 0.25], ["Sb", "4c", 0, 0.5, 0], ["Sb", "4e", 0, 0, 0.3163]], "relaxed_in": "r²SCAN+rVV10", "starting_structure": "a calculated one from the Materials Project"}, "ground_state": {"method": "r²SCAN+rVV10", "program": "dft", "energy_above_hull_meV_per_atom": 10, "magnetic_order": "antiferromagnetic"}, "notes_on_the_results": {"notes": ["No value is given. In PBEsol it has an imaginary harmonic phonon, of 11.5i meV at Γ, as folded into the magnetic cell's zone. In this magnetic order the crystal may distort, or be held by its atoms' own motion, or the functional may be wrong. Over the four modes of that frequency, Sb has 100% of the atoms' mean square displacement. That displacement is 100% in the plane of a and b. Of the mean square motion between Sb and its nearest neighbours (Sb and Mn), 50% is along the bonds and the rest across them. The run stops at the first phonon past about 2.5i meV, so any that it hadn't reached may be more strongly imaginary. For the linear response, the crystal was first relaxed again in PBEsol, where its volume is 5.5% smaller. The moments within its atoms' spheres are 14% below the ground state's.", "The remaining notes are on the crystal's structure and ground state.", "The crystal lies 10 meV per atom above another structure of this formula, one from our own calculations in space group Imm2.", "The ground state's bands, in r²SCAN+rVV10, touch or overlap only slightly, and that functional can close a real gap."]}, "run_times": {"this_property": ["PBEsol single point (16 atoms, 25 k-points, spin-polarised): 10 s on 4 vCPUs (AMD EPYC).", "PBEsol single point (16 atoms, 196 k-points, spin-polarised): 16 s on 16 vCPUs (AMD EPYC).", "PBEsol relaxation (16 atoms, 72 k-points, spin-polarised, 6 steps): 15 s on 16 vCPUs (AMD EPYC).", "PBEsol DFPT electron–phonon coupling with its ground state and Boltzmann resistivity, stopped early after an imaginary phonon (16 atoms, 243 k-points, 9-point q-mesh, spin-polarised): 17 min on 60 vCPUs (Intel Xeon).", "Together these used 17 vCPU-hours."]}}